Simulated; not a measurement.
{"formula": "ZrGeO4", "space_group": "I4_1/amd", "property": "band gap under pressure", "method": {"name": "r²SCAN, from cells of slightly less and more volume with the shape and atoms relaxed, at 0 K", "program": "dft", "known_error": "In our tests of r²SCAN on nine mostly stiff crystals without moments, the gap's dE/d ln V was on average 1.0 eV from the measured one and its dE/dP 7 meV per GPa, though a soft crystal's error per GPa can be many times that."}, "notes": ["The remaining notes are on the crystal's structure and ground state.", "The gap in r²SCAN is typically 20 to 30% too narrow, by our tests."], "caution": "The crystal's structure or ground state is in some doubt; see the notes after the results.", "values": {"gap_slope_with_pressure_meV_per_GPa": 32.2, "gap_slope_with_log_volume_eV": -6.75, "least_direct_gap_slope_with_log_volume_eV": -6.75, "hydrostatic_bulk_modulus_GPa": 210}, "measured": ["Measured on ZrGeO4 (I41/a): bulk modulus 238 GPa (high-pressure angle-dispersive powder X-ray diffraction).", "Measured on ZrGeO4 (I41/a): bulk modulus 238 GPa."], "structure": {"origin_choice": 2, "cell": {"a": 6.712, "c": 6.276}, "sites": [["Zr", "4a", 0, 0.75, 0.125], ["Ge", "4b", 0, 0.25, 0.375], ["O", "16h", 0, 0.0626, 0.1828]], "relaxed_in": "r²SCAN", "starting_structure": "a calculated one from the Open Quantum Materials Database"}, "ground_state": {"method": "r²SCAN", "program": "dft", "energy_above_hull_meV_per_atom": 20, "band_gap_eV": 5.12, "magnetic_order": "none"}, "notes_on_the_results": {"notes": ["With 2% less and more volume (steps of 0.02 in ln V), and the shape and atoms relaxed, the pressure changes by +4.40 and −3.99 GPa, which is a bulk modulus of 210 GPa. Each 1% of volume changes a by 0.40% and c by 0.21%.", "The r²SCAN gap changes by +136 meV when squeezed and by −134 meV when stretched, so dE/d ln V is −6.75 eV and dE/dP is 32.2 meV per GPa.", "The gap stays direct, so the least direct gap has nearly the same slope.", "The remaining notes are on the crystal's structure and ground state.", "The crystal lies 20 meV per atom above another structure of this formula, a measured one (COD 1542115) in space group I4_1/a."]}, "run_times": {"this_property": ["r²SCAN relaxation in a fixed cell, 5 runs (12 atoms, 256 k-points): from 5 s to 11 s (both of those: 3 steps) on 16 vCPUs, summing to 39 s.", "r²SCAN single point with band energies, 3 runs (12 atoms, 4×4×4 k-mesh, bands at 38 k-points): 7 s each on 4 vCPUs (AMD EPYC), summing to 21 s.", "Together these used 12 vCPU-minutes."]}}